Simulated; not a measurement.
{"formula": "NbVNi6", "space_group": "Pmm2", "property": "orbital make-up of the electronic states", "method": {"name": "r²SCAN, with Löwdin's projections of the states", "program": "our DFT code", "known_error": "In our tests on 61 crystals, our DFT code and VASP agreed within 0.05 eV on a centre and 1 point on a share nine times in ten, but another choice of orbitals often changes a share by 10 to 60% of itself, and typically moves a centre by 0.1 eV, or by 0.3 for an early metal's d and 0.7 for a metal's p."}, "notes": ["Our DFT code projects the states on free atoms' orbitals, made orthogonal by Löwdin's method, and our own script averages over energy, so counts and shares are approximate.", "A shell's centre is the mean energy of the middle 80% of its filled states, over all its element's atoms, and its marks are the means around their 10% and 90% points. Its count includes its share of the bonds, so a formally empty shell has one too.", "Energies are from the Fermi level, and states are counted down to −12 eV, or −17 for Nb 4d and V 3d. A shell may have gaps between its marks, so its centre is a mean and needn't be a level. Weight in a distant band can pull a mark far out, and the centre too.", "Densities of states are of both spins, and are converged to about 5%, except beside narrow peaks and in dips. Those at the Fermi level are averaged over about 0.1 eV, so beside a steep edge they take in its tail.", "The rest of the states lies in shells that aren't named, such as most elements' outer s, or in no orbital, as between the atoms. Most metals' empty p shells aren't projected on, so their neighbours' counts and shares take in part of that weight."], "values": {"filled_shells": {"Nb 4d": {"electrons_per_atom": 4.5, "centre_eV": -3.37, "lower_mark_eV": -5.3, "upper_mark_eV": -1.0}, "V 3d": {"electrons_per_atom": 3.9, "centre_eV": -2.43, "lower_mark_eV": -4.6, "upper_mark_eV": -0.5}, "Ni 3d": {"electrons_per_atom": 8.8, "centre_eV": -2.27, "lower_mark_eV": -4.0, "upper_mark_eV": -0.8}}, "states_at_the_fermi_level_per_eV_per_atom": 0.76, "mean_states_per_eV_per_atom_in_ranges_from_the_fermi_level": {"−1.5 to 0 eV": 1.47, "−0.3 to 0 eV": 0.72, "0 to 0.3 eV": 0.7, "0 to 1.5 eV": 0.88}, "shares_at_the_fermi_level_percent": {"Ni 3d": 56, "V 3d": 22, "Nb 4d": 9, "the rest": 13}, "states_at_the_fermi_level_per_eV_per_atom_of_its_element": {"Nb 4d": 0.56, "V 3d": 1.35, "Ni 3d": 0.57}}, "structure": {"cell": {"a": 4.138, "b": 5.009, "c": 4.426}, "sites": [["Nb", "1a", 0, 0, 0], ["V", "1d", 0.5, 0.5, 0.3052], ["Ni", "1b", 0, 0.5, 0.9891], ["Ni", "1c", 0.5, 0, 0.3413], ["Ni", "2g", 0, 0.2569, 0.493], ["Ni", "2h", 0.5, 0.2587, 0.8143]], "relaxed_in": "r²SCAN", "starting_structure": "a calculated one from the Alexandria database"}, "ground_state": {"method": "r²SCAN", "program": "our DFT code", "energy_above_hull_meV_per_atom": 16, "magnetic_order": "none"}, "notes_on_the_results": {"notes": ["Within 1.5 eV of the Fermi level the density of states, per eV and atom and averaged over about 0.1 eV, is highest (2.34) at −1.20 eV. Within 1.5 eV of the Fermi level it is lowest (0.65) at −0.35 eV."]}, "run_times": {"this_property": ["Our DFT code, r²SCAN single point with density of states (8 atoms, 504 k-points, 3,120-point k-mesh for the density of states): 42 s on 16 vCPUs (AMD EPYC)."]}}